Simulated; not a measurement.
{"formula": "SrNi2V2O8", "space_group": "I4_1cd", "property": "surface energy and band edges", "of": {"face": "(2 1 1)", "terminations": ["O (out of NiO2), with SrNiO (out of SrNi2VO) at 0.43 Å, O at 0.66 Å, 2 O at 0.89 Å, O at 1.01 Å, Ni at 1.12 Å, O at 1.25 Å, VO3 at 1.43 Å, SrV2O at 1.67 Å, O at 1.83 Å, O at 1.99 Å, half a plane of O at 2.09 Å and O at 2.35 Å beneath it as cut", "half a plane of O, with NiV (out of SrNi2VO) at 1.68 Å, O at 1.86 Å, NiO (out of NiO2) at 2.07 Å and O at 2.29 Å beneath it as cut"]}, "method": {"name": "r²SCAN+U (U = 2.4 eV on Ni and 1 eV on V) on a slab", "program": "dft"}, "notes": ["The cut isn't flat, but goes round some atoms.", "The slab's two sides differ, so its energy and stress are their means, and any pair of numbers is in the order of the terminations.", "With a U, the d or f electrons at a face may have several states, and no other was sought.", "The slab is bare and stoichiometric. A learned potential (PET-OMat) chose its cut.", "The remaining notes are on the crystal's structure and ground state.", "In our tests on oxides of divalent Mn or Ni, the gap in r²SCAN with a U was mostly too narrow, by up to 1.8 eV.", "r²SCAN+U can choose the wrong magnetic order, or give one to a crystal that really has none."], "caution": "Some of these results are doubtful; see the notes after them.", "structure": {"cell": {"a": 12.179, "c": 8.335}, "sites": [["Sr", "8a", 0, 0, 0], ["Ni", "16b", 0.1666, 0.17, 0.2809], ["V", "16b", 0.0797, 0.2592, 0.9097], ["O", "16b", 0.0037, 0.3521, 0.5035], ["O", "16b", 0.0015, 0.171, 0.3088], ["O", "16b", 0.1605, 0.3314, 0.7741], ["O", "16b", 0.1573, 0.1795, 0.0401]], "relaxed_in": "r²SCAN+U (U = 2.4 eV on Ni and 1 eV on V)", "starting_structure": "a measured one from the Crystallography Open Database", "slab": {"atoms": 260, "thickness_A": 22.8, "surface_cell": {"a": 9.57, "b": 14.76, "gamma": 73.8}}}, "values": {"mean_surface_energy_J_per_m2": null, "ionisation_energy_eV": null, "electron_affinity_eV": null}, "ground_state": {"method": "r²SCAN+U", "program": "dft", "energy_above_hull_meV_per_atom": 0, "magnetic_order": "antiferromagnetic"}, "notes_on_the_results": {"notes": ["As cut, the slab has an electric field inside, from a polar cut or from charge that passes between its sides, and it wasn't relaxed. Another termination of this face needn't have one. Such a field tilts a slab's levels, and makes its energy depend on its thickness. So its figures are unreliable, and none is given as a value.", "The cut breaks 13.3 Ni–O (2.01 to 2.11 Å) and 10.3 Sr–O (2.62 to 2.93 Å) bonds per nm², besides 3.0 Sr–O (3.31 Å) contacts, for the two new faces together."], "on_the_method": {"known_error": "None applies, since it gives no value."}}, "run_times": {"this_property": ["The learned potential PET-OMat, first guess at the structure, which DFT may not use (52 atoms): 14 s on 4 vCPUs (AMD EPYC).", "The learned potential PET-OMat, screening and relaxations of candidate slabs, 8 runs: from 8 s (at most 96 atoms) to 13 min (at most 200 atoms, 8 faces) on 16 vCPUs, summing to 25 min.", "r²SCAN+U single point, 17 runs (spin-polarised): from 37 s (104 atoms, 2 k-points, cell with vacuum) to 22 min (260 atoms, 6 k-points, cell with vacuum) on 16 vCPUs, summing to 2.1 h.", "r²SCAN+U single point, 6 runs (spin-polarised, cell with vacuum): from 13 min (260 atoms, 6 k-points) to 50 min (156 atoms, 35 k-points) on 32 vCPUs, summing to 3.2 h.", "r²SCAN+U relaxation in a fixed cell, 5 runs (4 k-points, spin-polarised, cell with vacuum): from 1.9 min (104 atoms, 5 steps) to 17 min (156 atoms, 6 steps) on 16 vCPUs, summing to 34 min.", "r²SCAN+U relaxation in a fixed cell (260 atoms, 4 k-points, spin-polarised, cell with vacuum, 7 steps): 16 min on 32 vCPUs (Intel Xeon).", "r²SCAN+U single point with band energies, 3 runs (spin-polarised): from 43 s (52 atoms, 3×3×3 k-mesh, bands at 1 k-point) to 19 min (156 atoms, 9 k-points, bands at 17 k-points, cell with vacuum) on 16 vCPUs, summing to 28 min.", "r²SCAN+U single point with band energies (260 atoms, 6 k-points, bands at 14 k-points, spin-polarised, cell with vacuum): 17 min on 32 vCPUs (AMD EPYC).", "HSE06 single point with band energies (52 atoms, 2×2×2 k-mesh, bands at 1 k-point, spin-polarised): 86 s on 32 vCPUs (AMD EPYC).", "HSE06 single point, 2 runs (104 atoms, spin-polarised, cell with vacuum): 5.8 min (2 k-points) and 16 min (4 k-points) on 16 vCPUs.", "Together these used 183 vCPU-hours.", "These runs were for 6 cuts of its faces together."]}}